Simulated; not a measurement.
{"title": "A matched pair for the selective deposition of Mo: Mo(NtBu)₂(NMe₂)₂, with butanal as the inhibitor, on Mo(110) and on Si₃N₄", "precursor": "Mo(NtBu)₂(NMe₂)₂ [bis(tert-butylimido)bis(dimethylamido)molybdenum]", "inhibitor": "butanal", "co-reactant": "H₂ [hydrogen]", "series": ["Selective deposition: each precursor, after butanal, on two surfaces. The first is bare Mo(110), and the second is amorphous Si₃N₄ with 4.3 NH₂ and 4.3 NH per nm²", "Selective deposition: Mo(NtBu)₂(NMe₂)₂ [bis(tert-butylimido)bis(dimethylamido)molybdenum], after each inhibitor, on two surfaces. The first is bare Mo(110), and the second is amorphous Si₃N₄ with 4.3 NH₂ and 4.3 NH per nm²"], "method": "Plane-wave PAW DFT, on periodic slabs. Learned potentials quenched any glass and proposed the poses and paths, and r²SCAN+rVV10 refined the lowest, so it gives the structures, bond lengths and charges. The other functionals' energies are single points on those structures, with hybrids only where the slab has a gap. A lower pose or path may exist, and only a few sorts of first reaction were searched. On a layer those were up to three sorts at what is left of the surface, and one attack on the inhibitor.", "known_errors": "Such calculations failed our test of whether they predict a measured selectivity. A kinetic rule, which we fixed beforehand, turned their energies into a call of growth on one surface, on the other, or with no selectivity. It was right for 22 of 50 published cases (44%), where always saying “no selectivity” is right for 25. Of the 25 selective cases it got 6 and had 3 backwards, and it called 9 of the other 25 selective. Where all the functionals agreed it was right for 19 of 38. On 24 further cases it got 11, as does that same guess. This tests the slabs, the energies and that rule together, and says nothing of any one energy's accuracy. The simpler comparisons of rates that are given here weren't tested themselves, and neither they nor the methods' agreement should be read as a forecast of whether or where a film grows. Each surface is one small, ideal patch, which is taken to stay as it is. A rate is that of the most reactive site that was found, however scarce, so a face with few such sites can seem as reactive as one with many. Steps, grain boundaries, dirt, later reactions, the precursor's decomposition in the gas and the growth of nuclei are left out, so a ratio of first steps' rates isn't a film's selectivity. This method's transition states missed our check against measurements: r²SCAN+rVV10 put 18 of 19, mostly of small molecules on silicon and metals, lower against the gas than experiments do, and was off by 0.38 eV on average (76% of their mean size, or 3.7 decades in a rate at 250 °C), and rev-vdW-DF2 by 0.30 eV (59%). A second check judged r²SCAN+rVV10's mean errors by pass marks that we fixed beforehand. Its measurements are mostly of small molecules, and its desorptions mostly of weakly bound ones, near 200 K. The 55 free-energy barriers to desorption from metals were 22% off, mostly too high, which passes, but is no better than guessing one value for all (rev-vdW-DF2 was 30% off, mostly too low, and misses). Without Au and Ag r²SCAN+rVV10's error is 32%, which would miss. The 31 on bare oxides and graphite were 18% off, which passes (rev-vdW-DF2 was 29% off, and misses). The 20 prefactors of desorption were 1.5 decades off, mostly too high, which only just passes, but is no better than guessing one value for all. The 16 free-energy barriers to a first reaction on metals were 26% off, mostly too low, which misses (rev-vdW-DF2 was 26% off, mostly too low, and misses). The 14 free-energy barriers to a layer's decomposition on metals were 51% off, mostly too high, which misses, and is no better than guessing one value for all (rev-vdW-DF2 was 50% off, and misses). The worst was four times too high, in a perfect layer that left its fragments no free site, and 3 more layers gave no value. The 10 chances that a precursor reacts at a collision were 4.2 decades off, too high in 8, which misses, and is no better than guessing one value for all (rev-vdW-DF2 was 4.0 decades off, too high in 8, and misses). About half of those references are our estimates from the dose that saturates a face, whereas the calculation is for its best site. The 12 chances that H₂ or CH₄ reacts at a collision with a metal were 1.6 decades off, too high in 12, which passes (rev-vdW-DF2 was 1.0 decades off, too high in 10, and passes). The 43 full layers' densities were 27% off, which misses. On metals the outcome was right for 42 of 43 molecules that react on heating, and 18 of 27 that leave whole, which misses. Another 5 of its slowest cases hadn't ended. No rate was checked for a precursor of Mo, Ru or Hf, on a native oxide, or for any precursor on a layer. The Si₃N₄ slab isn't in its lowest form. The values here count from the slab as it was prepared, unless they say otherwise.", "definitions": "Energies are electronic ones, in eV, with no zero-point term. A binding energy, a top and a reaction energy count from the surface and the molecule apart, and are negative where they lie lower. A reaction's top is its highest saddle, or what stands in for one, and its products may lie higher still. Its barrier is that top above the whole molecule's bound state, as it's given. No barrier was searched between that state and the gas or a path's start, so the desorption barrier is taken as the binding's size. A reaction's values are those of the site where its path was followed, and its product may lie lower at another. A table of the fastest reaction's rates takes each method's own fastest at each temperature. But on a layer each reaction's way in from the gas was followed too, and gives the top where it's the harder step. A layer's loss counts from the intact layer, with any co-reactant apart. It's that of one of the better-held molecules, so a weaker one may go sooner, and the last ones later. A method that has no value for it is given r²SCAN+rVV10's in the fates. Those and the uptakes are a freshly dosed layer's, before any co-reactant. A star marks what is bound to the surface, and ·H a molecule or ligand that has taken up a hydrogen.", "rates": {"about": "Rates are by transition-state theory, from each named method's energies on r²SCAN+rVV10's structures, with a value for each temperature. The spread is the range of the methods' logarithms. rev-vdW-DF2 and optB88-vdW are close kin, so their agreement shows little. Gases are ideal, with their translation, rigid rotation, symmetry number and spin. Calculated vibrations are r²SCAN+rVV10's harmonic ones, of the whole molecule and of the surface's light atoms that it engages. A small imaginary one counts as real, and any under 50 cm⁻¹ is raised to that. Estimated vibrations come from a rule of ours, which turns a gas's rigid motions into soft vibrations and is fitted to calculated ones, so their prefactors are only typical ones. On 919 calculated states, most of them outside that fit, it misses the free energy's thermal part by 12% on average (about 13-fold in a rate at 280 °C), and by far more with bulky ligands, so it's shifted to match a like calculated state where there is one. For a bulky precursor that is bonded or reacting on an insulator's layer, that shift instead comes from fits of ours to how tightly its structure is held, made on about 4,000 calculated states. With each face left out in turn, they miss those states' thermal part by 5% on average (about threefold in a rate at 250 °C). They're less sure in the most crowded states, and at a top that is no saddle. On a conductor's layer the same fits are used, and are less sure, since they were made on insulators. They're corrected there by half of their mean miss on the clean face, for that precursor or else for others. Every site is taken to cover 0.2 nm², to match the calculated one, to ignore its neighbours and to trap each molecule that strikes it while it's empty. Desorption follows from that by detailed balance. “At once” marks a constant over kT/h, about 10¹³ s⁻¹, where this theory fails and no spread is given. A reaction's rate is how fast an unreacted site is converted for good, if that were its only reaction. A product can fall back until its by-product leaves, or until a further step uses it up, which is assumed to take a second. Only the time that a site spends unreacted is counted, so a rate can exceed that step's. A layer's group that leaves as a molecule counts as lost only once it's in the gas. An H atom that splits off an arriving molecule on a metal is assumed not to return. The rate includes the wait for a molecule, so it can't exceed the collisions, and methods that all reach that limit may still differ on the barrier. Tunnelling, other conformers and a weakly bound molecule's free gliding are left out, so the spread isn't the whole error. These are single steps on an ideal face, and not rates of growth.", "celsius": [150, 250, 350], "pressures_Pa": {"precursor": 10, "inhibitor": 100, "co-reactant": 100}}, "surfaces": {"Mo(110)": {"is": "bare Mo(110)", "work_function_eV": {"r²SCAN+rVV10": 4.75}}, "Si₃N₄": {"is": "amorphous Si₃N₄ with 4.3 NH₂ and 4.3 NH per nm²", "note": "This is one patch of 1.2 nm² of one glass, whose sites differ from each other and from other patches'. Its top has tetrahedra that share an edge, which may be unusually reactive.", "slab's_band_edges_from_the_vacuum_eV": {"r²SCAN+rVV10": {"highest_filled": -4.53, "lowest_empty": -0.76}, "HSE06-D3(BJ)": {"highest_filled": -5.15, "lowest_empty": -0.75}}}}, "precursor_on_the_clean_surfaces": {"Mo(110)": {"cell": "1.54 nm², 88 atoms before the gas, 3×3 k-points and 510 eV", "whole_molecule": {"held_by": "4 bonds between its N and the face's Mo and 4 bonds between its Mo and the face's Mo", "shortest_distances_Å": {"its N to the face's Mo": 1.97, "its Mo to the face's Mo": 2.65}, "its_most_stretched_bond": "Mo–N, by 18%", "bader_charge_of_the_bound_molecule_e": -1.7, "binding_energy_eV": {"r²SCAN+rVV10": -5.3, "rev-vdW-DF2": -4.66, "optB88-vdW": -4.65, "spread": "0.65 eV (12%)"}, "vibrations": "calculated", "desorption": {"log10_prefactor_per_second_at_250_C": 24.0, "log10_rate_constant_per_second": {"r²SCAN+rVV10": [-39.7, -27.5, -19.2], "rev-vdW-DF2": [-32.1, -21.3, -14.1], "optB88-vdW": [-31.9, -21.2, -14.0], "spread": [7.8, 6.3, 5.2]}}}, "fastest_reaction_by_r²SCAN+rVV10_at_250_C": {"equation": "Mo(NtBu)₂(NMe₂)₂ → Mo(NtBu)(NMe₂)₂* + NtBu*", "sort": "scission of its Mo–NtBu bond", "lengths_at_its_top_Å": {"Mo–N, parting": 3.67}, "bader_charge_of_the_gas's_atoms_at_its_end_e": -1.91, "reaction_energy_eV": {"r²SCAN+rVV10": -6.19, "rev-vdW-DF2": -5.48, "optB88-vdW": -5.5, "spread": "0.71 eV (11%)"}, "vibrations": "calculated", "log10_prefactor_per_second_at_250_C": 13.8}, "other_reactions": [{"equation": "Mo(NtBu)₂(NMe₂)₂ → Mo(NtBu)₂(NMe₂)* + NMe₂*", "doubts": ["Some of these results are doubtful; see the notes after them."], "r²SCAN+rVV10": {"reaction_energy_eV": -5.79}, "notes_on_the_results": {"doubts": ["Its reaction energy is that of a lower form of the product, to which no way was calculated."]}}, {"equation": "Mo(NtBu)₂(NMe₂)₂ → C₁₂H₂₉MoN₄* + H*, by C–H scission", "doubts": ["Some of these results are doubtful; see the notes after them."], "r²SCAN+rVV10": {"reaction_energy_eV": -6.25}, "notes_on_the_results": {"doubts": ["Another proposed path, which might be lower, came to nothing in DFT.", "Its reaction energy is that of a lower form of the product, to which no way was calculated."]}}]}, "Si₃N₄": {"cell": "2.33 nm², 210 atoms before the gas, 1×1 k-points and 510 eV", "whole_molecule": {"held_by": "no bond or hydrogen bond, going by distances", "shortest_distances_Å": {"its Mo to the face's H": 3.03}, "bader_charge_of_the_bound_molecule_e": -0.01, "binding_energy_eV": {"r²SCAN+rVV10": -1.11, "rev-vdW-DF2": -0.93, "HSE06-D3(BJ)": -1.22, "ωB97M-V": -1.21}, "vibrations": "calculated", "desorption": {"log10_prefactor_per_second_at_250_C": 19.0, "log10_rate_constant_per_second": {"r²SCAN+rVV10": [7.0, 9.3, 10.9], "rev-vdW-DF2": [9.2, 11.1, 12.3], "optB88-vdW": [4.8, 7.5, 9.3], "HSE06-D3(BJ)": [5.7, 8.3, 10.0], "ωB97M-V": [5.8, 8.4, 10.0], "spread": [4.4, 3.6, 3.0]}}}, "fastest_reaction_by_r²SCAN+rVV10_at_250_C": {"equation": "N–H* + Mo(NtBu)₂(NMe₂)₂ → N–Mo(NtBu)₂(NMe₂)* + HNMe₂", "sort": "exchange of its NMe₂ with the face's N–H", "lengths_at_its_top_Å": {"N–H, parting": 1.27, "H–N, forming": 1.35, "Mo–N, forming": 2.37}, "reaction_energy_with_the_by_product_in_the_gas_eV": {"r²SCAN+rVV10": -0.75, "rev-vdW-DF2": -0.62, "optB88-vdW": -0.9, "HSE06-D3(BJ)": -1.0, "ωB97M-V": -0.89, "spread": "0.38 eV (51%)"}, "desorption_barrier_of_the_by_product_eV": "The products lie under 0.1 eV higher apart than where the path ended, which may be a strained state.", "vibrations": "calculated", "log10_prefactor_per_second_at_250_C": 10.0}, "other_reactions": [{"equation": "Mo(NtBu)₂(NMe₂)₂ → MoC₁₂H₃₀N₄*, with new covalent bonds, with further changes of bonds", "doubts": ["Some of these results are doubtful; see the notes after them."], "r²SCAN+rVV10": {"reaction_energy_eV": -1.83}, "notes_on_the_results": {"doubts": ["Bonds other than its own changed too, and the energies include that.", "Its reaction energy is that of a lower form of the product, to which no way was calculated."]}}, {"equation": "N–H* + Mo(NtBu)₂(NMe₂)₂ → N–Mo(NtBu)(NHtBu)(NMe₂)₂*", "r²SCAN+rVV10": {"reaction_energy_eV": -0.72}, "notes_on_the_results": {"doubts": ["At 250 °C its product mostly falls back.", "A path with a saddle 0.32 eV lower was passed over, for its poorer product or its other stages."]}}]}}, "inhibitor_on_the_clean_surfaces": {"Mo(110)": {"cell": "1.12 nm², 64 atoms before the gas, 3×3 k-points and 540 eV", "whole_molecule": {"held_by": "2 bonds between its O and the face's Mo and 4 bonds between its C and the face's Mo", "shortest_distances_Å": {"its O to the face's Mo": 2.08, "its C to the face's Mo": 2.26}, "its_most_stretched_bond": "C–O, by 18%", "bader_charge_of_the_bound_molecule_e": -1.02, "binding_energy_eV": {"r²SCAN+rVV10": -2.6, "rev-vdW-DF2": -2.31, "optB88-vdW": -2.25, "spread": "0.35 eV (13%)"}, "vibrations": "calculated", "desorption": {"log10_prefactor_per_second_at_250_C": 18.7, "log10_rate_constant_per_second": {"r²SCAN+rVV10": [-12.1, -6.2, -2.2], "rev-vdW-DF2": [-8.6, -3.4, 0.1], "optB88-vdW": [-8.0, -2.9, 0.6], "spread": [4.1, 3.3, 2.8]}}}, "fastest_reaction_by_r²SCAN+rVV10_at_250_C": {"equation": "butanal → C₄H₇O* + H*, by C–H scission", "doubts": ["Some of these results are doubtful; see the notes after them."], "sort": "scission of one of its C–H bonds", "lengths_at_its_top_Å": {"C–H, parting": 1.58}, "bader_charge_of_the_gas's_atoms_at_its_end_e": -1.55, "vibrations": "calculated", "log10_prefactor_per_second_at_250_C": 13.1, "notes_on_the_results": {"doubts": ["By r²SCAN+rVV10 at 250 °C its H could return within a second, so its rate holds only if that H is carried off."]}}}, "Si₃N₄": {"cell": "1.16 nm², 105 atoms before the gas, 1×1 k-points and 540 eV", "whole_molecule": {"held_by": "1 hydrogen bond between its O and the face's H", "shortest_distances_Å": {"its O to the face's H": 2.05}, "bader_charge_of_the_bound_molecule_e": -0.04, "binding_energy_eV": {"r²SCAN+rVV10": -0.71, "rev-vdW-DF2": -0.63, "optB88-vdW": -0.8, "HSE06-D3(BJ)": -0.74, "ωB97M-V": -0.75, "spread": "0.17 eV (24%)"}, "vibrations": "calculated", "desorption": {"log10_prefactor_per_second_at_250_C": 17.0, "log10_rate_constant_per_second": {"r²SCAN+rVV10": [9.8, 11.2, 12.1], "rev-vdW-DF2": [10.9, 12.0, 12.8], "optB88-vdW": [8.8, 10.4, 11.4], "HSE06-D3(BJ)": [9.5, 11.0, 11.9], "ωB97M-V": [9.4, 10.9, 11.8], "spread": [2.1, 1.6, 1.4]}}}, "fastest_reaction_by_r²SCAN+rVV10_at_250_C": {"equation": "butanal → C₄H₈O*, with new covalent bonds", "sort": "a reaction in which the face's Si–N bond parts", "lengths_at_its_top_Å": {"Si–N, parting": 1.89, "O–Si, forming": 2.53, "C–N, forming": 1.55}, "bader_charge_of_the_gas's_atoms_at_its_end_e": -0.49, "vibrations": "calculated", "log10_prefactor_per_second_at_250_C": 11.2}, "other_reactions": [{"equation": "N–H* + butanal → N–(butanal·H)* (one of its paths)", "doubts": ["Some of these results are doubtful; see the notes after them."], "notes_on_the_results": {"doubts": ["At 250 °C its product mostly falls back.", "A neighbouring proton served, and at the path's end its group hasn't got the reacting group's own in return.", "Its reaction energy is that of a lower form of the product, to which no way was calculated."]}}, {"equation": "N–H* + butanal → N–(butanal·H)* (one of its paths)", "doubts": ["Some of these results are doubtful; see the notes after them."], "notes_on_the_results": {"doubts": ["Its reaction energy is that of a lower form of the product, to which no way was calculated."]}}, {"equation": "NH₂* + butanal → N=C₄H₈* + H₂O"}]}}, "inhibitor_layers": {"Mo(110)": {"form": "a layer of C₄H₇O from butanal, held by O–Mo and C–Mo bonds (butanal → C₄H₇O* + ½ H₂)", "molecules_in_the_cell": 9, "molecules_per_nm2": 5.9, "height_Å": 5.9, "bonds_to_the_face": {"C–Mo": {"for_each_molecule": 2.0, "mean_Å": 2.39}, "O–Mo": {"for_each_molecule": 2.4, "mean_Å": 2.19}}, "share_of_the_face_hidden_from_above": 1.0, "widest_opening_from_above_Å": 0.3, "widest_opening_with_one_missing_Å": 0.4, "energy_of_adding_the_first_eV": {"r²SCAN+rVV10": -2.38, "rev-vdW-DF2": -2.19, "optB88-vdW": -2.13, "spread": "0.25 eV (11%)"}, "loss_by_H₂": {"equation": "C₄H₇O* + H₂ → butanal + H*", "doubts": ["Some of these results are doubtful; see the notes after them."], "reaction_energy_with_the_by_product_in_the_gas_eV": {"r²SCAN+rVV10": 0.95, "rev-vdW-DF2": 0.86, "optB88-vdW": 1.01, "spread": "0.15 eV (16%)"}, "vibrations": "calculated", "log10_rate_per_molecule_per_second": {"r²SCAN+rVV10": [-5.8, -3.7, -2.4], "rev-vdW-DF2": [-6.8, -4.6, -3.1], "optB88-vdW": [-5.5, -3.6, -2.2], "spread": [1.0, 0.9]}, "notes_on_the_results": {"doubts": ["Its saddle is very loose, or another motion's.", "This is of H₂'s binding. No bound state of the whole molecule was found.", "The layer is crowded, in that its weakest molecule gains 1.8 eV less than a lone one in r²SCAN+rVV10. Any one molecule's loss can relieve that, so a fast loss may only thin the layer."]}}}, "Si₃N₄": {"doubts": ["Some of these results are doubtful; see the notes after them."], "height_Å": 5.4, "bonds_to_the_face": {"C–N": {"mean_Å": 1.43}, "O–Si": {"mean_Å": 1.67}}, "face's_protons_left_in_the_cell": {"N–H": 15}, "energy_of_adding_the_first_eV": {"r²SCAN+rVV10": -1.64, "rev-vdW-DF2": -1.47, "optB88-vdW": -1.55, "HSE06-D3(BJ)": -1.67, "ωB97M-V": -1.63, "spread": "0.20 eV (12%)"}, "notes_on_the_results": {"doubts": ["By r²SCAN+rVV10 this form wouldn't be taken up in 100 s at 100 Pa and then stay for a second, between 100 and 300 °C, so the layer may not form.", "The layer that we call full hides 18% of the face, not counting the face's own groups, and has an opening 9.6 Å wide. One more molecule can be added, and only our criterion on its energy stops the layer there."]}}}, "precursor_on_a_full_layer": {"Mo(110)": {"cell": "1.54 nm², with 196 atoms in the slab and its layer, 2×2 k-points and a cutoff of 540 eV", "not_searched": ["The clean face's reaction Mo(NtBu)₂(NMe₂)₂ → C₁₂H₂₉MoN₄* + H*, by C–H scission wasn't searched here."], "whole_molecule": {"held_by": "no bond or hydrogen bond, going by distances", "shortest_distances_Å": {"its H to an inhibitor's H": 2.28}, "height_of_its_Mo_above_the_undisturbed_layer's_highest_heavy_atom_Å": 3.2, "bader_charge_of_the_bound_molecule_e": 0.01, "binding_energy_eV": {"r²SCAN+rVV10": -0.7, "rev-vdW-DF2": -0.61, "optB88-vdW": -0.94, "spread": "0.33 eV (47%)"}, "vibrations": "estimated", "desorption": {"log10_rate_constant_per_second": {"r²SCAN+rVV10": [12.7, "at once", "at once"], "rev-vdW-DF2": ["at once", "at once", "at once"], "optB88-vdW": [9.9, 11.8, 13.0]}}}}, "Si₃N₄": {"note": "These take the layer as given, though r²SCAN+rVV10 doesn't show it to stay at 150 or 250 or 350 °C.", "cell": "1.16 nm², with 118 atoms in the slab and its layer, 1×1 k-points and a cutoff of 540 eV", "doubts": ["Some of these results are doubtful; see the notes after them."], "not_searched": ["The clean face's reaction N–H* + Mo(NtBu)₂(NMe₂)₂ → N–Mo(NtBu)(NHtBu)(NMe₂)₂* wasn't searched here.", "The clean face's reaction Mo(NtBu)₂(NMe₂)₂ → MoC₁₂H₃₀N₄*, with new covalent bonds, with further changes of bonds wasn't searched here."], "whole_molecule": {"held_by": "no bond or hydrogen bond, going by distances", "shortest_distances_Å": {"its H to the face's H": 2.05}, "height_of_its_Mo_above_the_undisturbed_layer's_highest_heavy_atom_Å": -0.9, "bader_charge_of_the_bound_molecule_e": 0.0, "binding_energy_eV": {"r²SCAN+rVV10": -1.23, "rev-vdW-DF2": -1.09, "optB88-vdW": -1.61, "HSE06-D3(BJ)": -1.33, "ωB97M-V": -1.4, "spread": "0.52 eV (42%)"}, "vibrations": "estimated", "desorption": {"log10_prefactor_per_second_at_250_C": 19.7, "log10_rate_constant_per_second": {"r²SCAN+rVV10": [6.3, 8.9, 10.6], "rev-vdW-DF2": [8.0, 10.3, 11.8], "optB88-vdW": [1.8, 5.3, 7.6], "HSE06-D3(BJ)": [5.2, 8.0, 9.8], "ωB97M-V": [4.4, 7.3, 9.3], "spread": [6.2, 5.0, 4.2]}}}, "fastest_reaction_by_r²SCAN+rVV10_at_250_C": {"equation": "N–H* + Mo(NtBu)₂(NMe₂)₂ → N–Mo(NtBu)₂(NMe₂)* + HNMe₂", "sort": "exchange of its NMe₂ with the face's N–H", "lengths_at_its_top_Å": {"H–N, forming": 1.26, "Mo–N, forming": 2.46}, "reaction_energy_with_the_by_product_in_the_gas_eV": {"r²SCAN+rVV10": -0.68, "rev-vdW-DF2": -0.56, "optB88-vdW": -0.95, "HSE06-D3(BJ)": -0.93}, "desorption_barrier_of_the_by_product_eV": {"r²SCAN+rVV10": 0.45, "rev-vdW-DF2": 0.34, "optB88-vdW": 0.5, "HSE06-D3(BJ)": 0.34, "ωB97M-V": 0.47, "spread": "0.16 eV (36%)"}, "vibrations": "calculated and estimated", "log10_prefactor_per_second_at_250_C": 11.4}, "notes_on_the_results": {"doubts": ["The bound precursor comes within 2.6 Å of its periodic image, so its energy includes that contact."]}}}, "precursor_on_a_layer_with_one_molecule_missing": {"Mo(110)": {"cell": "1.54 nm², with 184 atoms in the slab and its layer, 2×2 k-points and a cutoff of 540 eV", "not_searched": ["The clean face's reaction Mo(NtBu)₂(NMe₂)₂ → C₁₂H₂₉MoN₄* + H*, by C–H scission wasn't searched here."], "whole_molecule": {"held_by": "no bond or hydrogen bond, going by distances", "shortest_distances_Å": {"its H to an inhibitor's H": 2.19}, "height_of_its_Mo_above_the_undisturbed_layer's_highest_heavy_atom_Å": 3.1, "bader_charge_of_the_bound_molecule_e": 0.01, "binding_energy_eV": {"r²SCAN+rVV10": -0.74, "rev-vdW-DF2": -0.63, "optB88-vdW": -1.02, "spread": "0.39 eV (53%)"}, "vibrations": "estimated", "desorption": {"log10_rate_constant_per_second": {"r²SCAN+rVV10": [12.3, "at once", "at once"], "rev-vdW-DF2": ["at once", "at once", "at once"], "optB88-vdW": [8.9, 11.0, 12.4]}}}}, "Si₃N₄": "The cell holds one molecule, so this is the clean surface."}, "comparison": {"about": "These are calculated steps on ideal slabs, and no forecast of whether or where a film grows, even where the methods agree. A rule that we built on such steps called 22 of 50 published cases of selective deposition rightly (44%), where always saying “no selectivity” gets 25. What follows comes from the same states as the rates above. The precursor's uptake is how often an empty site gains it for at least a second. Where the bound molecule stays that long, every collision is assumed to count, less any that a calculated saddle before that state turns back. Otherwise it's the collisions times the chance of its likeliest reaction that leaves its central atom there. It has a range where a product can fall back or carry that atom off, or where the whole molecule, if it ignored its neighbours, would fill most sites but leaves within a second, as the further step that uses that state up takes a second or no time. Where r²SCAN+rVV10 has a by-product leave within that second, its calculated exit is the further step, and gives no range. By our own criterion the inhibitor stays where a lone molecule takes the layer's form within 100 s at 100 Pa, and then can't return to the gas within a second. A form that loses an H to a metal, or an acidic one to a bare metallic nitride's N or a metal's adsorbed O (whose hop to the metal is assumed), stays instead unless it's over 0.2 eV uphill in free energy, with that H adsorbed or gone as H₂ at 0.1 Pa, and always where we lack the H's energy. The layer is then taken to be complete, unless heat removes one of its molecules, or takes one over the top of a scission on a metal (other than a β hydrogen's), within a second, which may only thin it, and the precursor then has no rate. Nor has it where a form that wouldn't last crosses such a top, or loses one of two fragments other than H, sooner than it returns to the gas. Otherwise, where no form stays the surface is taken to be clean, though a few molecules may still break there, and where only another form does, whose layer wasn't calculated, the precursor has no rate. A layer is full by our own cut-off on what a further molecule gains, and a missing molecule's site is as it was before the inhibitor came. Further bonds, cross-links and reactions of a molecule's leftover ligands are left out, and only a few sorts of loss were searched. A form that has given off a by-product is assumed not to return, though on a hydroxylated oxide it might, by taking a neighbouring OH's proton.", "the_inhibitor's_fate": {"Mo(110)": {"note": "These leave out its decomposition, which has no calculated rate.", "r²SCAN+rVV10": ["stays unless it decomposes", "stays unless it decomposes", "stays but may not fill its layer"], "rev-vdW-DF2": ["stays but may not fill its layer", "stays but may not fill its layer", "stays but may not fill its layer"], "optB88-vdW": ["stays unless it decomposes", "stays but may not fill its layer", "stays but may not fill its layer"]}, "Si₃N₄": {"note": "These leave out its decomposition, which has no calculated rate.", "r²SCAN+rVV10": ["reacts too slowly to stay", "reacts too slowly to stay", "reacts too slowly to stay"], "rev-vdW-DF2": ["reacts too slowly to stay", "reacts too slowly to stay", "doesn't stay"], "optB88-vdW": ["reacts too slowly to stay", "reacts too slowly to stay", "doesn't stay"], "HSE06-D3(BJ)": ["reacts too slowly to stay", "reacts too slowly to stay", "stays"], "ωB97M-V": ["reacts too slowly to stay", "reacts too slowly to stay", "reacts too slowly to stay"]}}, "log10_of_the_precursor's_uptake_on_Mo(110)_over_that_on_Si₃N₄": {"without the inhibitor": {"r²SCAN+rVV10": [4.6, 5.5, 6.0], "rev-vdW-DF2": [6.9, 7.3, 7.6], "optB88-vdW": [2.8, 4.0, 4.8], "spread": [4.1, 3.3, 2.8]}}, "at_250_C": {"the inhibitor": "By r²SCAN+rVV10, on Mo(110) the inhibitor stays unless it decomposes, and on Si₃N₄ it reacts too slowly to stay. On Mo(110) no rate is given for the layer's loss by heat. On Si₃N₄ the inhibitor would react in about 10^2.4 s, so a longer dose or a slightly lower barrier would leave some of it. The film's own surface is like Mo(110), so in this model further doses of the inhibitor would fare on the film as they do there.", "without the inhibitor": "By r²SCAN+rVV10, on Mo(110) the precursor binds by 5.3 eV and stays, and is assumed to be taken up at every collision, which is an upper limit, as any barrier on its way in is left out. On Si₃N₄ the precursor is taken up by reacting (N–H* + Mo(NtBu)₂(NMe₂)₂ → N–Mo(NtBu)₂(NMe₂)* + HNMe₂), at about 10^-1 s⁻¹. Its calculated uptake is at least tenfold faster on Mo(110) by all 3 methods. It's over 1 s⁻¹ on both by optB88-vdW."}}, "run_times": {"about": "Measured hours of all the calculations that this pair draws on, most of which other records share. A card is a GPU.", "programs": ["dft", "dft", "PET-MAD-S 1.6.0", "dft-python", "simple-dftd3 1.7"], "r²SCAN+rVV10": {"core_hours": 2848.33, "card_hours": 0.38}, "rev-vdW-DF2": {"core_hours": 287.88}, "optB88-vdW": {"core_hours": 248.88}, "HSE06-D3(BJ)": {"core_hours": 14.04, "card_hours": 0.17}, "ωB97M-V": {"core_hours": 61.38, "card_hours": 0.45}, "searches, and other runs": {"core_hours": 909.77, "card_hours": 0.3}}}